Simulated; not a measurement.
{"formula": "MgCdSeS", "space_group": "P3m1", "property": "piezoelectric response", "method": {"name": "r²SCAN+rVV10, from the Berry phases and stresses of strained cells, the Born charges and the vibrations at Γ, at 0 K, with the response to a field in r²SCAN", "program": "dft", "known_error": "In our tests of r²SCAN on three crystals like wurtzite, d₃₃ was 2 to 20% from the measured one, and a soft crystal's coefficients, or those whose electrons' and atoms' parts largely cancel, can be much further off."}, "notes": ["The coefficients are the independent ones of one domain, in Voigt's notation, with x along a and y in the plane of a and b. e is for a held strain, and d for a free crystal.", "The remaining notes are on the crystal's structure and ground state.", "The gap in r²SCAN+rVV10 is typically 20 to 30% too narrow, by our tests."], "structure": {"cell": {"a": 4.158, "c": 6.79}, "sites": [["Mg", "1a", 0, 0, 0], ["Cd", "1b", "1/3", "2/3", 0.4708], ["Se", "1a", 0, 0, 0.6208], ["S", "1b", "1/3", "2/3", 0.0972]], "relaxed_in": "r²SCAN+rVV10", "starting_structure": "a calculated one from the Open Quantum Materials Database"}, "values": {"largest_longitudinal_e_C_per_m2": 0.45, "largest_longitudinal_d_pC_per_N": 9.6, "largest_shear_d_pC_per_N": 14.9, "size_of_hydrostatic_d_pC_per_N": 0.1, "largest_longitudinal_g_mV_m_per_N": 123, "largest_thickness_coupling_k2_percent": 3.2, "largest_shear_thickness_coupling_k2_percent": 6.1, "largest_clamped_film_e31f_C_per_m2": 0.43, "largest_harvesting_figure_GPa": 2.6, "e_C_per_m2": {"e15": 0.16, "e22": -0.07, "e31": 0.22, "e33": -0.45}, "d_pC_per_N": {"d15": 11.4, "d22": -2.6, "d31": 4.8, "d33": -9.6}, "elastic_constants_GPa": {"C11": 79.1, "C12": 47.1, "C13": 40.4, "C33": 88.3, "C44": 14.5, "C14": -1.0}}, "ground_state": {"method": "r²SCAN+rVV10", "program": "dft", "energy_above_hull_meV_per_atom": 64, "magnetic_order": "none"}, "notes_on_the_results": {"notes": ["The longitudinal e is largest in size along c, at −0.45 C/m². Of that, +0.53 comes from the electrons with the atoms held, and −0.98 from the atoms' shifts, to which the vibration at 275 cm⁻¹ (76% Mg and 18% S, by kinetic energy) gives −0.74.", "A plate's most nearly longitudinal thickness vibration has a coupling k² of up to 3.2%, with the plate's normal along c. Along it, the static permittivity with the cell held is 8.0, and the stiffness against stretching is 88 GPa. A shear thickness vibration's k² is up to 6.1%, with the normal along (x, y, z) = (0.00, −0.55, 0.83). Its motion is along (x, y, z) = (0.00, 0.88, 0.47), with an e of 0.30 C/m² in size and a stiffness at zero field of 19.7 GPa. The static permittivity along that normal is 7.9.", "In a film that its substrate holds in the plane, the transverse coefficient e₃₁,f, which is the charge on its faces for a stretch in the plane, is up to 0.43 C/m² in size, with the film's normal along (x, y, z) = (0.03, 0.00, 1.00). With that normal, e₃₁,f is +0.43 C/m² for any stretch in the plane. Of the +0.43, −0.51 comes from the electrons with the atoms held, and +0.94 from the atoms' shifts, to which the vibration at 275 cm⁻¹ (76% Mg and 18% S, by kinetic energy) gives +0.63. The harvesting figure e₃₁,f²/ε is up to 2.6 GPa, with the normal along (x, y, z) = (0.00, 0.04, 1.00), where the film's relative permittivity is 8.3.", "In size, the largest longitudinal d is 9.6 pC/N, along c. The largest voltage coefficient g of a plate with electrodes on its faces, which is d over the free crystal's permittivity, both along its normal, is 123 mV m/N, along c. The largest shear coefficient of any cut is 14.9 pC/N in size, with the field along (x, y, z) = (0.00, −0.53, 0.85), and the shear in a plane that contains the field. The hydrostatic coefficient, which is the polarisation that an equal pressure on all sides gives, is 0.1 pC/N in size. For a field along the polar axis, in whichever sense gives the larger result, the least of the three principal strain coefficients is −4.8 pC/N."]}, "run_times": {"this_property": ["r²SCAN+rVV10 finite-difference Γ-point phonons with their ground state (4 atoms, 196 k-points): 20 s on 16 vCPUs (AMD EPYC).", "r²SCAN DFPT permittivity and Born charges with their ground state (4 atoms, 196 k-points, further k-points of its own for the field's response): 44 s on 4 vCPUs (Intel Xeon 6975P-C).", "r²SCAN+rVV10 single point with Berry-phase polarisation, 5 runs (4 atoms, 320 k-points): 19 to 34 s each on 4 vCPUs (AMD EPYC), summing to 2.5 min.", "Together these used 18 vCPU-minutes."]}}